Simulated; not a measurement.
{"formula": "C12H24Ba2Cl2N4NiO18", "space_group": "P-1", "property": "orbital make-up of the electronic states", "method": {"name": "r²SCAN+U+rVV10 (U = 2.4 eV on Ni), with Löwdin's projections of the states", "program": "our DFT code", "known_error": "In our tests on eleven compounds of Cr to Ni, VASP's U, which acts on other orbitals than our DFT code's, gave the d states 1 to 9 points more of the valence edge, in one made the lowest empty state another band's, and moved the d states' centre up by up to 0.4 eV and the anion's p down by up to 0.6 in the five where those were compared, while another choice of orbitals often changes a share by 10 to 60% of itself."}, "notes": ["Our DFT code projects the states on free atoms' orbitals, made orthogonal by Löwdin's method, and our own script averages over energy, so counts and shares are approximate.", "A shell's centre is the mean energy of the middle 80% of its filled states, over all its element's atoms, and its marks are the means around their 10% and 90% points. Its count includes its share of the bonds, so a formally empty shell has one too.", "What a shell has below the lowest energy that is counted, as in the 2s bands of N, O and F, is left out, so its count can be short.", "Energies are from the valence-band top, and states are counted down to −12 eV, or −17 for Ba 5p. A shell may have gaps between its marks, so its centre is a mean and needn't be a level. Weight in a distant band can pull a mark far out, and the centre too.", "The U lowers the filled states of the shell that it acts on and raises the empty ones, so these figures depend on its size.", "The shares of the highest filled and the lowest empty state are means over any states that are degenerate with them. Those within 0.3 eV can differ, since a flatter band nearby can outweigh that state.", "The rest of the states lies in shells that aren't named, such as most elements' outer s, or in no orbital, as between the atoms. Most metals' empty p shells aren't projected on, so their neighbours' counts and shares take in part of that weight.", "The empty d shell of Ba is projected on for the shares, and not for the counts.", "The d shell of Ba is wide enough to take in part of the neighbours' states, so its weight in the filled states can be too high.", "These states are calculated without spin–orbit coupling, which would split Ba 5p.", "The remaining notes are on the crystal's structure and ground state.", "In our tests on oxides of divalent Mn or Ni, the gap in r²SCAN with a U was mostly too narrow, by up to 1.8 eV.", "r²SCAN+U+rVV10 can choose the wrong magnetic order, or give one to a crystal that really has none."], "caution": "The crystal's structure or ground state is in some doubt; see the notes after the results.", "values": {"filled_shells": {"Ba 5p": {"electrons_per_atom": 6.0, "centre_eV": -10.2, "lower_mark_eV": -10.4, "upper_mark_eV": -8.4}, "Ni 3d": {"electrons_per_atom": 8.2, "centre_eV": -2.46, "lower_mark_eV": -5.2, "upper_mark_eV": -0.9}, "C 2p": {"electrons_per_atom": 2.1, "centre_eV": -5.5, "lower_mark_eV": -9.0, "upper_mark_eV": -1.4}, "O 2p": {"electrons_per_atom": 4.9, "centre_eV": -3.62, "lower_mark_eV": -7.6, "upper_mark_eV": -1.0}, "N 2p": {"electrons_per_atom": 3.3, "centre_eV": -4.46, "lower_mark_eV": -8.5, "upper_mark_eV": -1.3}, "H 1s": {"electrons_per_atom": 0.4, "centre_eV": -6.77, "lower_mark_eV": -8.2, "upper_mark_eV": -3.7}, "Cl 3p": {"electrons_per_atom": 5.7, "centre_eV": -1.18, "lower_mark_eV": -2.1, "upper_mark_eV": -0.9}}, "shares_within_0.3_eV_of_the_valence_band_top_percent": {"O 2p": 40, "N 2p": 21, "Ni 3d": 20, "C 2p": 8, "H 1s": 2, "the rest": 9}, "shares_within_0.3_eV_of_the_conduction_band_bottom_percent": {"N 2p": 46, "C 2p": 42, "O 2p": 8, "Ni 3d": 1, "the rest": 3}, "shares_of_the_highest_filled_state_percent": {"O 2p": 40, "N 2p": 21, "Ni 3d": 19, "C 2p": 9, "H 1s": 2, "the rest": 9}, "shares_of_the_lowest_empty_state_percent": {"N 2p": 45, "C 2p": 43, "O 2p": 8, "the rest": 3}, "other_spins_edge_below_the_valence_band_top_eV": 0.48, "other_spins_edge_above_the_conduction_band_bottom_eV": 0.02, "top_and_bottom_have_opposite_spins": false}, "structure": {"cell": {"a": 6.456, "b": 7.447, "c": 14.065, "alpha": 97.26, "beta": 96.48, "gamma": 93.82}, "sites": [["Ba", "2i", 0.2679, 0.1574, 0.5947], ["Ni", "1a", 0, 0, 0], ["C", "2i", -0.0029, 0.0194, 0.2022], ["C", "2i", 0.2097, 0.1026, 0.1893], ["C", "2i", 0.3354, 0.1725, 0.3714], ["C", "2i", 0.3565, 0.1817, 0.2661], ["C", "2i", 0.4275, 0.1902, 0.0819], ["C", "2i", 0.4329, 0.7229, 0.8413], ["O", "2i", 0.0461, 0.9833, 0.7145], ["O", "2i", 0.1104, 0.7415, 0.9961], ["O", "2i", 0.1215, 0.8035, 0.5129], ["O", "2i", 0.1241, 0.0377, 0.8754], ["O", "2i", 0.1484, 0.5203, 0.6331], ["O", "2i", 0.2857, 0.3119, 0.4209], ["O", "2i", 0.3538, 0.6404, 0.3827], ["O", "2i", 0.3817, 0.0296, 0.4033], ["O", "2i", 0.4356, 0.2225, 0.7885], ["N", "2i", 0.2492, 0.1065, 0.0983], ["N", "2i", 0.4682, 0.7284, 0.7503], ["H", "2i", 0.0359, 0.6526, 0.9439], ["H", "2i", 0.0959, 0.7075, 0.5525], ["H", "2i", 0.0441, 0.521, 0.6777], ["H", "2i", 0.0947, 0.6886, 0.0558], ["H", "2i", 0.212, 0.7523, 0.466], ["H", "2i", 0.2696, 0.5964, 0.6705], ["H", "2i", 0.2849, 0.6438, 0.3178], ["H", "2i", 0.2912, 0.6464, 0.8527], ["H", "2i", 0.3301, 0.5116, 0.3938], ["H", "2i", 0.3434, 0.1756, 0.8316], ["H", "2i", 0.4573, 0.1899, 0.0076], ["H", "2i", 0.4472, 0.7034, 0.1741], ["Cl", "2i", 0.0981, 0.5468, 0.175]], "relaxed_in": "r²SCAN+U+rVV10 (U = 2.4 eV on Ni)", "starting_structure": "a measured one from the Crystallography Open Database"}, "ground_state": {"method": "r²SCAN+U+rVV10", "program": "our DFT code", "energy_above_hull_meV_per_atom": 126, "magnetic_order": "ferromagnetic", "kind_of_order_is_decided_in_this_method": false}, "notes_on_the_results": {"notes": ["The highest energy at which Ba 5p holds most of the states is −10.11 eV, and the next band begins 0.50 eV above that.", "The remaining notes are on the crystal's structure and ground state.", "Its volume ends 5% smaller than in the measured structure from which it began. The calculation leaves out thermal and zero-point expansion.", "The magnetic order is undecided, since the lowest states are too close to rank with confidence."]}, "run_times": {"this_property": ["Our DFT code, r²SCAN+U+rVV10 single point with density of states, 2 runs (63 atoms, 48 k-points, 288-point k-mesh for the density of states, spin-polarised): 4.4 to 5.3 min each on 16 vCPUs (AMD EPYC).", "Of these, the runs added for the analysis of the shells (methods run: r²SCAN+U+rVV10) used 70 vCPU-minutes.", "Of these, the runs added for the analysis of the band edges (methods run: r²SCAN+U+rVV10) used 85 vCPU-minutes.", "A calculation may also rest on runs that weren't added for it."]}}